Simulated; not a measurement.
{"formula": "NbSe2Cl2", "space_group": "P-1", "property": "lattice thermal conductivity", "of": {"temperature_K": 600}, "method": {"name": "the phonons' Boltzmann equation with three-phonon, four-phonon and isotope scattering, and wave-like tunnelling between branches, on forces from r²SCAN+rVV10", "program": "The DFT code, phono3py 4.13 and FourPhonon 1.3, with our own scripts for the force constants", "known_error": "In our test of r²SCAN+rVV10 near 300 K on 14 crystals of layers or chains, and none of molecules, it was typically a factor of 1.4 from the measured value, and mostly too high."}, "notes": ["The conductivity is a mean over directions, for the perfect lattice as it is at 0 K, whether or not that survives to this temperature.", "The force constants were fitted to the forces in 142 randomly displaced supercells, with Born charges found by perturbation theory with r²SCAN.", "Across weak bonds the value is the least sure: in three layered crystals, other random supercells moved it by 11 to 24%, and the ratio of the best direction to the worst by up to 37%.", "The strongest bonds set the cubic forces' share, which says little of a loosely held atom.", "The carriers' medians are weighted by the heat that each mode carries, and that of the free path needn't be the product of the other two. These medians follow whichever modes still carry the heat, so more scattering can raise them.", "The carriers' speed along a direction is only its part that way, and the figures that name no direction are of the mean.", "Branches are counted from the lowest at each wavevector.", "The phonons' mesh has 891 wavevectors, and a listed mode's share of the heat is that of all its equivalent wavevectors together. The modes nearest Γ also stand for the longer waves that the mesh misses, so their shares, and those of the lowest frequencies, depend on the mesh.", "Tunnelling between branches is in the conductivity, and is left out of the shares of the heat and of the medians.", "An element's sites are numbered in the order in which the structure lists them.", "Wavevectors q are in the reciprocal axes of the conventional cell.", "The remaining notes are on the crystal's structure and ground state.", "The gap in r²SCAN+rVV10 is typically 20 to 30% too narrow, by our tests."], "values": {"conductivity_W_per_m_K": 2.2, "conductivity_by_axis_W_per_m_K": {"a": 2.4, "b": 3.4, "c": 0.97}, "principal_conductivities_W_per_m_K": [0.55, 2.4, 3.7], "isotopically_pure_conductivity_W_per_m_K": 2.2, "conductivity_in_100_nm_grains_W_per_m_K": 1.7, "conductivity_by_axis_within_one_100_nm_grain_W_per_m_K": {"a": 1.9, "b": 2.6, "c": 0.7}, "frequency_below_which_heat_is_carried_in_100_nm_grains_cm-1": {"50%": 45, "90%": 87}, "percent_of_heat_by_the_lowest_three_branches_in_100_nm_grains": 83, "lattice_thermal_diffusivity_mm2_per_s": 1.3, "isochoric_heat_capacity_MJ_per_m3_K": 1.71, "heat_carriers": {"median_free_path_nm": 26, "median_speed_km_per_s": 2.5, "median_lifetime_ps": 8.8, "percent_of_heat_capacity_that_carries_half_the_heat": 1.1}, "heat_carriers_along_the_best_direction": {"median_speed_km_per_s": 2.5, "median_lifetime_ps": 8.5, "percent_of_heat_capacity_that_carries_half_the_heat": 0.74}, "heat_carriers_along_the_worst_direction": {"median_speed_km_per_s": 1.3, "median_lifetime_ps": 22, "percent_of_heat_capacity_that_carries_half_the_heat": 0.13}, "frequency_below_which_heat_is_carried_cm-1": {"50%": 39, "90%": 80}, "percent_of_heat_by_frequency_cm-1": {"0 to 20": 12, "20 to 30": 15, "30 to 40": 24, "40 to 50": 13, "50 to 60": 16, "60 to 70": 6, "70 to 80": 5, "80 to 90": 4, "90 to 100": 2, "over 100": 4}, "percent_of_heat_by_branch": {"1": 21, "2": 31, "3": 34, "4": 4, "5": 3, "6": 2, "7 to 30": 4}, "modes_that_carry_the_most_heat": [{"branch": 3, "at": "q = (0, 1/9, 0)", "equivalent_wavevectors": 2, "frequency_cm-1": 31, "speed_km_per_s": 4.7, "lifetime_ps": 32, "percent_of_heat": 2.6}, {"branch": 3, "at": "q = (0, 1/9, 1/9)", "equivalent_wavevectors": 2, "frequency_cm-1": 32, "speed_km_per_s": 4.7, "lifetime_ps": 26, "percent_of_heat": 1.9}, {"branch": 3, "at": "q = (1/11, 0, 0)", "equivalent_wavevectors": 2, "frequency_cm-1": 26, "speed_km_per_s": 4.8, "lifetime_ps": 20, "percent_of_heat": 1.5}, {"branch": 3, "at": "q = (0, 1/9, −1/9)", "equivalent_wavevectors": 2, "frequency_cm-1": 33, "speed_km_per_s": 4.5, "lifetime_ps": 26, "percent_of_heat": 1.4}, {"branch": 2, "at": "q = (1/11, 1/9, 1/9)", "equivalent_wavevectors": 2, "frequency_cm-1": 14, "speed_km_per_s": 2.3, "lifetime_ps": 70, "percent_of_heat": 1.3}, {"branch": 2, "at": "q = (1/11, 0, 1/9)", "equivalent_wavevectors": 2, "frequency_cm-1": 14, "speed_km_per_s": 2.5, "lifetime_ps": 59, "percent_of_heat": 1.1}, {"branch": 3, "at": "q = (1/11, 0, 1/9)", "equivalent_wavevectors": 2, "frequency_cm-1": 27, "speed_km_per_s": 4.7, "lifetime_ps": 16, "percent_of_heat": 1.1}, {"branch": 3, "at": "q = (0, 0, 1/9)", "equivalent_wavevectors": 2, "frequency_cm-1": 15, "speed_km_per_s": 2.5, "lifetime_ps": 53, "percent_of_heat": 1.1}], "heat_capacity_weighted_anharmonic_linewidth_percent_of_frequency": 3.2, "cubic_forces_at_classical_thermal_displacements_percent_of_harmonic": 22, "four_phonon_percent_of_heat_carrying_phonons_scattering": 10, "tunnelling_percent_of_conductivity": 6}, "structure": {"cell": {"a": 6.346, "b": 6.54, "c": 7.294, "alpha": 66.94, "beta": 68.6, "gamma": 60.99}, "sites": [["Nb", "2i", 0.128, 0.2427, -0.0001], ["Se", "2i", 0.0837, 0.6048, 0.6672], ["Se", "2i", 0.2684, 0.4539, 0.1455], ["Cl", "2i", 0.1594, 0.9871, 0.7836], ["Cl", "2i", 0.4229, 0.8534, 0.2175]], "relaxed_in": "r²SCAN+rVV10", "starting_structure": "a measured one from the Crystallography Open Database"}, "ground_state": {"method": "r²SCAN+rVV10", "program": "dft", "energy_above_hull_meV_per_atom": 0, "magnetic_order": "none"}, "notes_on_the_results": {"notes": ["The direction of the lowest principal value lies 1° from the normal to a and b.", "The conductivity would be 11% higher without four-phonon scattering, and 2% lower in the relaxation-time approximation.", "Our own correction for the longest sound waves, which phono3py's mesh samples poorly, gives 10% of the conductivity.", "The grains' walls are taken to scatter every phonon. The conductivity in grains includes 0.13 W/(m K) of tunnelling, which was calculated again with the walls' scattering added to the modes' widths. The values by axis within one grain include tunnelling.", "Tunnelling isn't calculated again for the mean values without four-phonon scattering and with one isotope of each element, but is held at 0.13 W/(m K).", "By the fitted force constants, the lowest optical mode at Γ is 72 cm⁻¹, with 88% of its kinetic energy on Se (46% on Se2 and 42% on Se1) and 12% on Cl; and the lowest mode of the waves that double the cell, at q = (0, 0, 1/2), is 18 cm⁻¹, with 49% of its kinetic energy on Se (25% on Se2 and 23% on Se1), 30% on Nb and 21% on Cl (11% on Cl2 and 10% on Cl1). Under 40 cm⁻¹ the fit can be off by tens of cm⁻¹, and can hide a weak instability. A mode can be low because its atoms are heavy, so these shares needn't show which atom is held most loosely.", "A separate calculation of its harmonic spectrum, by frozen waves, found no imaginary mode at its own wavevectors."]}, "run_times": {"this_property": ["Drawing of randomly displaced supercells: 2 s on 4 vCPUs (AMD EPYC).", "r²SCAN+rVV10 single point, 146 runs: from 6 s (30 atoms, 12 k-points) to 51 s (50 atoms, 12 k-points) on 16 vCPUs (AMD EPYC), summing to 31 min.", "r²SCAN DFPT permittivity and Born charges with their ground state (10 atoms, 100 k-points, further k-points of its own for the field's response): 3.0 min on 4 vCPUs (Intel Xeon 6975P-C).", "phono3py and FourPhonon, phonon Boltzmann transport with three-phonon scattering and randomly sampled four-phonon processes, after a fit of force constants to given forces (10 atoms, 891 three-phonon q-points): 9.2 min on 16 vCPUs (AMD EPYC).", "Together these used 11 vCPU-hours."]}}